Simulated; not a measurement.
{"formula": "RbCu4Cl7", "space_group": "Pmn2_1", "property": "Bader charges", "method": {"name": "r²SCAN+U+rVV10 (U = 3 eV on Cu), with Bader's analysis of the density", "program": "our DFT code", "known_error": "In our tests on over 100 crystals, our DFT code's and VASP's mean charges of an element differed by 0.01 e in the median, and by about 0.3 e at most, in perchlorates, where our DFT code's match a calculation with all the electrons."}, "notes": ["Sites are numbered by element in the order of the structure's list, and are given only where an element's atoms differ by 0.05 e or more.", "A Bader charge is not an oxidation state: in a salt it's usually smaller, and in an alloy it also counts how the atoms share the space.", "Our own script averages the atoms' charges, and gives any maximum of the density on a bond between two like atoms of a non-metal or metalloid to those atoms.", "Electrons between the atoms, as in an electride, count as an atom's unless the density has a maximum there.", "The remaining notes are on the crystal's structure and ground state.", "r²SCAN+U+rVV10 can choose the wrong magnetic order, or give one to a crystal that really has none."], "caution": "The crystal's structure or ground state is in some doubt; see the notes after the results.", "structure": {"cell": {"a": 15.489, "b": 5.977, "c": 5.936}, "sites": [["Rb", "2a", 0, 0.195, 0], ["Cu", "4b", 0.1222, 0.6504, 0.39], ["Cu", "4b", 0.2519, 0.8195, 0.9263], ["Cl", "2a", 0, 0.8124, 0.5097], ["Cl", "4b", 0.116, 0.2957, 0.5082], ["Cl", "4b", 0.1175, 0.7147, 0.0092], ["Cl", "4b", 0.252, 0.8049, 0.5215]], "relaxed_in": "r²SCAN+U+rVV10 (U = 3 eV on Cu)", "starting_structure": "a calculated one from the Alexandria database"}, "values": {"mean_charges_e": {"Rb": 0.89, "Cu": 0.81, "Cl": -0.59}, "charges_of_unlike_sites_e": {"Cl1": -0.56, "Cl2": -0.58, "Cl3": -0.61, "Cl4": -0.6}, "mean_basin_volumes_Å3": {"Rb": 28.5, "Cu": 13.2, "Cl": 27.6}}, "ground_state": {"method": "r²SCAN+U+rVV10", "program": "our DFT code", "energy_above_hull_meV_per_atom": 19, "magnetic_order": "ferromagnetic", "kind_of_order_is_decided_in_this_method": false}, "notes_on_the_results": {"notes": ["The remaining notes are on the crystal's structure and ground state.", "The crystal's relaxation moved far from the starting structure.", "The magnetic order is undecided, since the lowest states are too close to rank with confidence.", "The crystal comes out as a metal with its U, which suits insulators: a U favours moments, and an order of charges or orbitals that would open a gap can be missed."]}, "run_times": {"this_property": ["Our DFT code, r²SCAN+U+rVV10 single point with Bader charges (24 atoms, 196 k-points, spin-polarised): 4.5 min on 16 vCPUs (Intel Xeon)."]}}